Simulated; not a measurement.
{"formula": "Zr5Ru4In", "space_group": "P4/mmm", "property": "Bader charges", "method": {"name": "r²SCAN, with Bader's analysis of the density", "program": "our DFT code", "known_error": "In our tests on over 100 crystals, our DFT code's and VASP's mean charges of an element differed by 0.01 e in the median, and by about 0.3 e at most, in perchlorates, where our DFT code's match a calculation with all the electrons."}, "notes": ["Sites are numbered by element in the order of the structure's list, and are given only where an element's atoms differ by 0.05 e or more.", "A Bader charge is not an oxidation state: in a salt it's usually smaller, and in an alloy it also counts how the atoms share the space.", "Our own script averages the atoms' charges, and gives any maximum of the density on a bond between two like atoms of a non-metal or metalloid to those atoms.", "Electrons between the atoms, as in an electride, count as an atom's unless the density has a maximum there."], "structure": {"cell": {"a": 3.241, "c": 17.431}, "sites": [["Zr", "1a", 0, 0, 0], ["Zr", "2g", 0, 0, 0.188], ["Zr", "2g", 0, 0, 0.3756], ["Ru", "2h", 0.5, 0.5, 0.0934], ["Ru", "2h", 0.5, 0.5, 0.2807], ["In", "1d", 0.5, 0.5, 0.5]], "relaxed_in": "r²SCAN", "starting_structure": "a calculated one from the Alexandria database"}, "values": {"mean_charges_e": {"Zr": 1.43, "Ru": -1.57, "In": -0.87}, "charges_of_unlike_sites_e": {"Zr1": 1.55, "Zr2": 1.55, "Zr3": 1.25, "Ru1": -1.54, "Ru2": -1.6}, "mean_basin_volumes_Å3": {"Zr": 14.1, "Ru": 21.7, "In": 26.1}}, "ground_state": {"method": "r²SCAN", "program": "our DFT code", "energy_above_hull_meV_per_atom": 37, "magnetic_order": "none"}, "run_times": {"this_property": ["Our DFT code, r²SCAN single point with Bader charges (10 atoms, 484 k-points): 31 s on 4 vCPUs (AMD EPYC)."]}}